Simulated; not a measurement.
{"formula": "SrPdF4", "space_group": "I4/mcm", "property": "surface energy and band edges", "of": {"face": "(1 1 0)", "terminations": ["F, with Sr at 0.66 Å beneath it as cut", "PdF2, with F at 1.40 Å beneath it as cut"]}, "method": {"name": "r²SCAN on a slab", "program": "dft"}, "notes": ["The cut breaks 9.1 Sr–F (2.50 Å) and 4.5 Pd–F (1.99 Å) bonds per nm², for the two new faces together.", "The slab's two sides differ, so its energy and stress are their means, and any pair of numbers is in the order of the terminations.", "The slab is bare and stoichiometric. A learned potential (PET-OMat) chose its cut.", "The remaining notes are on the crystal's structure and ground state.", "In our tests on compounds of Rh, Ir, Pd, Pt or Au with oxygen or a halogen, the gap in r²SCAN was typically 30 to 50% narrower than HSE06's, which may itself be too wide."], "caution": "Some of these results are doubtful; see the notes after them.", "values": {"mean_surface_energy_J_per_m2": null, "ionisation_energy_eV": null, "electron_affinity_eV": null}, "structure": {"cell": {"a": 5.826, "c": 10.68}, "sites": [["Sr", "4a", 0, 0, 0.25], ["Pd", "4d", 0, 0.5, 0], ["F", "16l", 0.1699, 0.6699, 0.1318]], "relaxed_in": "r²SCAN", "starting_structure": "a calculated one from the Materials Project", "slab": {"atoms": 60, "thickness_A": 20.6, "surface_cell": {"a": 6.74, "b": 6.74, "gamma": 104.7}}}, "ground_state": {"method": "r²SCAN", "program": "dft", "energy_above_hull_meV_per_atom": 0, "magnetic_order": "none"}, "notes_on_the_results": {"notes": ["As cut, the slab has an electric field inside, from a polar cut or from charge that passes between its sides, and it wasn't relaxed. Another termination of this face needn't have one. Such a field tilts a slab's levels, and makes its energy depend on its thickness. So its figures are unreliable, and none is given as a value."], "on_the_method": {"known_error": "None applies, since it gives no value."}}, "run_times": {"this_property": ["The learned potential PET-OMat, first guess at the structure, which DFT may not use (12 atoms): 7 s on 4 vCPUs (AMD EPYC).", "The learned potential PET-OMat, screening and relaxations of candidate slabs, 4 runs (at most 128 atoms): from 1.8 min (1 face) to 7.8 min (12 faces) on 16 vCPUs, summing to 15 min.", "r²SCAN relaxation in a fixed cell, 8 runs (cell with vacuum): from 37 s (72 atoms, 6 k-points, 4 steps) to 68 s (72 atoms, 12 k-points, 5 steps) on 16 vCPUs (Intel Xeon), summing to 6.5 min.", "r²SCAN single point, 9 runs: from 14 s (12 atoms, 54 k-points) to 73 s (48 atoms, 8 k-points, cell with vacuum) on 4 vCPUs (Intel Xeon), summing to 6.2 min.", "r²SCAN single point, 12 runs: from 15 s (60 atoms, 9 k-points, cell with vacuum) to 3.2 min (60 atoms, 81 k-points, cell with vacuum) on 16 vCPUs, summing to 9.3 min.", "r²SCAN single point with band energies, 4 runs (cell with vacuum): from 71 s (72 atoms, 9 k-points, bands at 16 k-points) to 3.0 min (72 atoms, 20 k-points, bands at 16 k-points) on 16 vCPUs (Intel Xeon), summing to 7.2 min.", "r²SCAN single point with band energies (12 atoms, 75 k-points, bands at 1 k-point): 12 s on 4 vCPUs (Intel Xeon).", "HSE06 single point with band energies (12 atoms, 75 k-points, bands at 2 k-points): 28 s on 16 vCPUs (Intel Xeon).", "HSE06 single point, 4 runs (cell with vacuum): from 60 s (36 atoms, 6 k-points) to 2.6 min (48 atoms, 6 k-points) on 16 vCPUs (Intel Xeon), summing to 7.0 min.", "Together these used 12 vCPU-hours.", "These runs were for 5 cuts of its faces together."]}}